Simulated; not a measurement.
{"formula": "C14H10Hg2S2", "space_group": "P-1", "property": "orbital make-up of the electronic states", "method": {"name": "r²SCAN+rVV10, with Löwdin's projections of the states", "program": "our DFT code", "known_error": "In our tests on 61 crystals, our DFT code and VASP agreed within 0.05 eV on a centre and 1 point on a share nine times in ten, but another choice of orbitals often changes a share by 10 to 60% of itself, and typically moves a centre by 0.1 eV, or by 0.3 for an early metal's d and 0.7 for a metal's p."}, "notes": ["Our DFT code projects the states on free atoms' orbitals, made orthogonal by Löwdin's method, and our own script averages over energy, so counts and shares are approximate.", "A shell's centre is the mean energy of the middle 80% of its filled states, over all its element's atoms, and its marks are the means around their 10% and 90% points. Its count includes its share of the bonds, so a formally empty shell has one too.", "Energies are from the valence-band top, and states are counted down to −12 eV, or −17 for Hg 5d, C 2p and S 3p. A shell may have gaps between its marks, so its centre is a mean and needn't be a level. Weight in a distant band can pull a mark far out, and the centre too.", "The shares of the highest filled and the lowest empty state are means over any states that are degenerate with them. Those within 0.3 eV can differ, since a flatter band nearby can outweigh that state.", "The rest of the states lies in shells that aren't named, such as most elements' outer s, or in no orbital, as between the atoms. Most metals' empty p shells aren't projected on, so their neighbours' counts and shares take in part of that weight.", "These states are calculated without spin–orbit coupling, which would split Hg 5d."], "caution": "The crystal's structure or ground state is in some doubt; see the notes after the results.", "values": {"filled_shells": {"Hg 5d": {"electrons_per_atom": 9.8, "centre_eV": -6.47, "lower_mark_eV": -7.7, "upper_mark_eV": -4.9}, "C 2p": {"electrons_per_atom": 3.2, "centre_eV": -5.15, "lower_mark_eV": null, "upper_mark_eV": -1.4}, "H 1s": {"electrons_per_atom": 0.6, "centre_eV": -5.58, "lower_mark_eV": -9.2, "upper_mark_eV": -4.0}, "S 3p": {"electrons_per_atom": 3.9, "centre_eV": -4.21, "lower_mark_eV": -8.8, "upper_mark_eV": -1.6}}, "shares_within_0.3_eV_of_the_valence_band_top_percent": {"C 2p": 96, "S 3p": 1, "Hg 5d": 1, "the rest": 2}, "shares_within_0.3_eV_of_the_conduction_band_bottom_percent": {"C 2p": 74, "S 3p": 16, "Hg 5d": 1, "H 1s": 1, "the rest": 9}, "shares_of_the_highest_filled_state_percent": {"C 2p": 97, "Hg 5d": 1, "the rest": 2}, "shares_of_the_lowest_empty_state_percent": {"C 2p": 71, "S 3p": 16, "H 1s": 1, "Hg 5d": 1, "the rest": 11}}, "structure": {"cell": {"a": 7.922, "b": 9.153, "c": 9.551, "alpha": 91.59, "beta": 90.12, "gamma": 74.33}, "sites": [["Hg", "2i", 0.0481, 0.2361, 0.3794], ["Hg", "2i", 0.3633, 0.9524, 0.1621], ["C", "2i", 0.0669, 0.7212, 0.0939], ["C", "2i", 0.0827, 0.7536, 0.2353], ["C", "2i", 0.0488, 0.1913, 0.0018], ["C", "2i", 0.1135, 0.5574, 0.68], ["C", "2i", 0.1561, 0.1119, 0.0797], ["C", "2i", 0.2065, 0.6391, 0.3037], ["C", "2i", 0.2026, 0.0401, 0.4598], ["C", "2i", 0.2877, 0.5177, 0.2162], ["C", "2i", 0.2866, 0.9423, 0.5369], ["C", "2i", 0.357, 0.8432, 0.7766], ["C", "2i", 0.378, 0.837, 0.6322], ["C", "2i", 0.4196, 0.3817, 0.2486], ["C", "2i", 0.4194, 0.2152, 0.7756], ["C", "2i", 0.4717, 0.7209, 0.843], ["H", "2i", -0.0051, 0.143, 0.7135], ["H", "2i", 0.1238, 0.4721, 0.5961], ["H", "2i", 0.0598, 0.5193, 0.7727], ["H", "2i", 0.2437, 0.5697, 0.7037], ["H", "2i", 0.2395, 0.6451, 0.4134], ["H", "2i", 0.2602, 0.9337, 0.8306], ["H", "2i", 0.3164, 0.233, 0.8548], ["H", "2i", 0.3713, 0.1793, 0.677], ["H", "2i", 0.4548, 0.321, 0.7613], ["H", "2i", 0.4748, 0.7053, 0.955], ["S", "2i", 0.2081, 0.5455, 0.0476], ["S", "2i", 0.4586, 0.3239, 0.4195]], "relaxed_in": "r²SCAN+rVV10", "starting_structure": "a measured one from the Crystallography Open Database"}, "ground_state": {"method": "r²SCAN+rVV10", "program": "our DFT code", "energy_above_hull_meV_per_atom": 397, "magnetic_order": "none"}, "notes_on_the_results": {"notes": ["Part of C 2p lies far down, among the s bands, which pull its lower mark down to −11.7 eV, so that isn't given as a value.", "The remaining notes are on the crystal's structure and ground state.", "The crystal's relaxation moved far from the starting structure.", "Its volume ends 8% smaller and its cell's a ends 8% shorter than in the measured structure from which it began. The calculation leaves out thermal and zero-point expansion.", "In our tests on crystals of molecules, so narrow a gap in r²SCAN+rVV10 was typically 25 to 40% narrower than HSE06's, which may itself be too narrow."]}, "run_times": {"this_property": ["Our DFT code, r²SCAN+rVV10 single point with density of states (56 atoms, 36 k-points, 336-point k-mesh for the density of states): 1.8 min on 16 vCPUs (AMD EPYC)."]}}